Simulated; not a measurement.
{"material": "ZrPt₃ on O-terminated diamond(001)", "family": "contacts to diamond", "design": {"semiconductor": "diamond", "face": "(001)", "contact": "ZrPt3", "termination": "O"}, "name": "ZrPt₃ on O-terminated diamond(001)", "semiconductor": "diamond", "semiconductor_face": "(001)", "contact": "ZrPt3", "contact_structure": "relaxed from COD 1522858", "contact_space_group": "Pm-3m", "spin": "none, so any magnetic order is left out", "terminating_element": "O", "segregated_element": null, "method": "Periodic cells of alternating semiconductor and contact, each with two interfaces and its own orientation of the contact, which takes the strain. The learned potential PET-MAD chose each cell's endings and arrangement. Our DFT code then relaxed all but the semiconductor's middle in r²SCAN (PAW, 480 eV). A barrier joins r²SCAN's Fermi level to the bulk's HSE06 band edges through the electrostatic potential in that middle, with spin–orbit coupling in the valence edge. It and the interface energy are means of the cell's two interfaces. The interface energy is against the bulk semiconductor and the strained contact, whose strain energy is the learned potential's, at the chemical potentials given, which are in the middle of any range that is left free, and against the pure element for any added atoms. That with no reservoir has each cell at the potentials that favour it least, of those that the two crystals allow. A relaxation has settled once its forces are under 0.12 eV/Å and the next step promises under 0.03 eV, or once they are under 0.35 eV/Å and two steps have gained under 0.03 eV.", "check_against_measurements": {"summary": "This method failed its comparison with measurements on such contacts. Against published hole barriers of 38 contacts on bare or terminated diamond, it was 0.62 eV off (root mean square), and 0.31 eV too high on average. The difference between two contacts or terminations was 0.66 eV off, which ties with the 0.67 eV of predicting none. Compounds and interface energies are unchecked. That comparison came before terminated faces were made to keep their order, and a rerun of most of those cases was no better. The calculated gap is 5.30 eV, against a measured 5.47 (as quoted by Baumann and Nemanich, Journal of Applied Physics 83, 2072, 1998). So these values are this method's, and aren't known to be a real contact's.", "properties": {}}, "notes": ["with one cell, the barrier is that of the arrangement found, and another search could give a different one", "the interface energy includes the added atoms' binding, against their own gas or crystal, so it can be negative", "every interface is clean and at 0 K; the search lets the outer 3 to 4 Å of each crystal mix, which for a reactive metal can take up most or all of the contact, as that may be only 11 Å thick", "the search is short and can miss the lowest arrangement, and the barriers have no image lowering or band bending", "the k-mesh is shifted to leave out the zone's centre, so states at a band's very edge aren't sampled; a negative barrier means that the Fermi level lies in the band, and its size is rough", "VASP supplied the band edges' small steps from the k-mesh to the true extrema, and the spin–orbit shift", "each face has one terminating atom for each of its outer atoms, and the search favoured arrangements that keep that layer on it under the contact"], "electron_barrier_eV": 3.36, "hole_barrier_eV": 1.94, "hse06_band_gap_eV": 5.3, "interface_energy_J_per_m2": -2.46, "interface_energy_with_no_reservoir_J_per_m2": -1.34, "values_are": "means over the cells", "cells_without_a_result": 0, "barrier_standard_error_eV": 0.52, "barrier_standard_error_is": "from the 0.52 eV by which such a contact's cells usually scatter", "chemical_potentials_against_the_elements_eV": {"C": 0.0, "Zr": -2.22, "Pt": -0.74}, "cells": [{"contact_face": "(100)", "contact_strains_percent": [-1.0, -1.0], "area_angstrom2": 31.7, "formula": "C90O10Pt18Zr8", "electron_barrier_eV": 3.36, "hole_barrier_eV": 1.94, "interface_energy_J_per_m2": -2.46, "rough_electron_barriers_at_the_semiconductors_upper_and_lower_faces_from_the_field_in_its_middle_eV": [3.26, 3.46], "k_mesh": [6, 6, 1], "largest_force_eV_per_angstrom": 0.317, "relaxation_settled": true, "thickest_mixed_layer_angstrom": 0.0, "contact_atoms": 26, "contact_atoms_over_3.6_angstrom_from_the_semiconductors": 20, "structure_from_the_learned_potential": {"lattice_angstrom": [[2.518, 5.035, 0.0], [-5.035, 2.518, 0.0], [-0.214, 0.243, 33.035]], "species": ["Pt", "Pt", "Pt", "Pt", "Pt", "Pt", "Zr", "Zr", "O", "O", "O", "O", "O", "C", "C", "C", "C", "C", "C", "C", "C", "C", "C", "C", "C", "C", "C", "C", "C", "C", "C", "C", "C", "C", "C", "C", "C", "C", "C", "C", "C", "C", "C", "C", "C", "C", "C", "C", "C", "C", "C", "C", "C", "C", "C", "C", "C", "C", "C", "C", "C", "C", "C", "C", "C", "C", "C", "C", "C", "C", "C", "C", "C", "C", "C", "C", "C", "C", "C", "C", "C", "C", "C", "C", "C", "C", "C", "C", "C", "C", "C", "C", "C", "C", "C", "C", "C", "C", "C", "C", "C", "C", "C", "O", "O", "O", "O", "O", "Zr", "Zr", "Pt", "Pt", "Pt", "Pt", "Pt", "Pt", "Zr", "Zr", "Pt", "Pt", "Pt", "Pt", "Pt", "Pt", "Zr", "Zr"], "cartesian_positions_angstrom": [[-3.471, 3.603, -12.492], [-2.232, 6.117, -12.394], [-0.938, 2.356, -12.314], [0.287, 4.858, -12.235], [-0.465, 6.907, -10.536], [1.18, 2.802, -10.486], [1.964, 5.589, -9.901], [-1.236, 4.06, -9.574], [0.286, 5.068, -8.475], [0.015, 2.494, -8.496], [-2.35, 5.049, -8.285], [-2.26, 2.548, -8.265], [-4.808, 2.485, -8.219], [0.514, 5.051, -7.108], [0.446, 2.499, -7.14], [-2.922, 5.026, -7.067], [-2.486, 2.532, -7.059], [2.163, 5.03, -7.003], [0.095, 3.779, -6.292], [-2.464, 1.259, -6.276], [-2.58, 3.775, -6.233], [0.01, 1.264, -6.226], [-2.599, 6.278, -6.202], [-1.24, 3.796, -5.406], [-1.268, 6.263, -5.394], [-1.239, 1.319, -5.322], [-3.79, 3.732, -5.31], [1.252, 3.768, -5.274], [-1.253, 5.031, -4.482], [-1.254, 2.542, -4.46], [-3.777, 2.489, -4.454], [1.258, 5.046, -4.433], [1.25, 2.502, -4.421], [0.0, 5.036, -3.561], [-2.518, 2.518, -3.561], [-2.518, 5.036, -3.561], [0.0, 0.0, -3.561], [0.0, 2.518, -3.561], [0.0, 6.294, -2.67], [-2.518, 3.777, -2.67], [-2.518, 6.294, -2.67], [0.0, 1.259, -2.67], [0.0, 3.777, -2.67], [1.259, 3.777, -1.78], [-1.259, 1.259, -1.78], [-1.259, 3.777, -1.78], [-1.259, 6.294, -1.78], [-3.777, 3.777, -1.78], [1.259, 5.036, -0.89], [-1.259, 2.518, -0.89], [-1.259, 5.036, -0.89], [-3.777, 2.518, -0.89], [1.259, 2.518, -0.89], [-2.518, 5.036, 0.0], [0.0, 0.0, 0.0], [0.0, 2.518, 0.0], [0.0, 5.036, 0.0], [-2.518, 2.518, 0.0], [-2.518, 6.294, 0.89], [0.0, 1.259, 0.89], [0.0, 3.777, 0.89], [-2.518, 1.259, 0.89], [-2.518, 3.777, 0.89], [-1.259, 3.777, 1.78], [-1.259, 6.294, 1.78], [-3.777, 3.777, 1.78], [1.259, 3.777, 1.78], [-1.259, 1.259, 1.78], [-1.259, 5.036, 2.67], [-3.777, 2.518, 2.67], [1.259, 2.518, 2.67], [1.259, 5.036, 2.67], [-1.259, 2.518, 2.67], [0.0, 2.518, 3.561], [0.0, 5.036, 3.561], [-2.518, 2.518, 3.561], [-2.518, 5.036, 3.561], [0.0, 0.0, 3.561], [-2.512, 6.288, 4.442], [-0.006, 1.263, 4.439], [-0.004, 3.784, 4.453], [-2.517, 3.772, 4.457], [-2.514, 1.257, 4.453], [1.26, 3.792, 5.313], [-3.791, 3.775, 5.315], [-1.259, 6.267, 5.337], [-1.249, 1.279, 5.349], [-1.255, 3.777, 5.378], [1.251, 2.537, 6.166], [-3.794, 2.461, 6.189], [1.287, 5.08, 6.212], [-1.246, 2.533, 6.292], [-1.267, 5.021, 6.29], [-2.598, 5.034, 7.114], [-2.589, 2.515, 7.117], [-2.507, 7.546, 7.126], [0.069, 5.04, 7.163], [0.082, 2.536, 7.165], [-2.959, 3.759, 7.906], [0.444, 1.256, 7.956], [-2.478, 1.278, 7.95], [-2.905, 6.28, 7.966], [0.455, 3.81, 8.031], [-2.492, 3.713, 9.155], [-2.338, 1.33, 9.17], [0.101, 1.31, 9.266], [-2.403, 6.243, 9.279], [0.139, 3.925, 9.404], [1.62, 5.172, 10.427], [-1.662, 4.598, 10.592], [-1.168, 2.567, 12.541], [-3.679, 3.858, 12.535], [-2.426, 6.382, 12.595], [0.084, 5.125, 12.65], [0.719, 3.235, 14.614], [-3.082, 1.936, 14.63], [-0.512, 0.745, 14.609], [-1.855, 4.406, 14.54], [-1.179, 2.586, 16.629], [-2.438, 6.359, 16.63], [-3.696, 3.846, 16.637], [0.079, 5.102, 16.623], [0.699, 3.224, 18.635], [-3.062, 1.939, 18.638], [-0.584, 0.689, 18.717], [-1.776, 4.48, 18.697]]}, "structure_relaxed_in_r2scan": {"lattice_angstrom": [[2.518, 5.035, 0.0], [-5.035, 2.518, 0.0], [-0.135, 0.495, 32.935]], "species": ["Pt", "Pt", "Pt", "Pt", "Pt", "Pt", "Zr", "Zr", "O", "O", "O", "O", "O", "C", "C", "C", "C", "C", "C", "C", "C", "C", "C", "C", "C", "C", "C", "C", "C", "C", "C", "C", "C", "C", "C", "C", "C", "C", "C", "C", "C", "C", "C", "C", "C", "C", "C", "C", "C", "C", "C", "C", "C", "C", "C", "C", "C", "C", "C", "C", "C", "C", "C", "C", "C", "C", "C", "C", "C", "C", "C", "C", "C", "C", "C", "C", "C", "C", "C", "C", "C", "C", "C", "C", "C", "C", "C", "C", "C", "C", "C", "C", "C", "C", "C", "C", "C", "C", "C", "C", "C", "C", "C", "O", "O", "O", "O", "O", "Zr", "Zr", "Pt", "Pt", "Pt", "Pt", "Pt", "Pt", "Zr", "Zr", "Pt", "Pt", "Pt", "Pt", "Pt", "Pt", "Zr", "Zr"], "cartesian_positions_angstrom": [[-3.499, 3.469, -12.416], [-2.251, 5.986, -12.364], [-0.97, 2.246, -12.292], [0.257, 4.73, -12.243], [-0.438, 6.731, -10.518], [1.14, 2.725, -10.464], [2.023, 5.439, -10.006], [-1.233, 4.007, -9.574], [0.266, 5.056, -8.482], [-0.0, 2.524, -8.45], [-2.334, 5.04, -8.275], [-2.295, 2.544, -8.26], [-4.829, 2.478, -8.24], [0.503, 5.052, -7.121], [0.43, 2.509, -7.132], [-2.902, 5.029, -7.066], [-2.485, 2.535, -7.054], [2.166, 5.031, -7.021], [0.095, 3.784, -6.292], [-2.467, 1.26, -6.282], [-2.573, 3.782, -6.234], [0.011, 1.265, -6.229], [-2.591, 6.282, -6.206], [-1.239, 3.799, -5.408], [-1.266, 6.272, -5.394], [-1.242, 1.321, -5.322], [-3.788, 3.734, -5.311], [1.254, 3.774, -5.277], [-1.251, 5.035, -4.486], [-1.253, 2.549, -4.461], [-3.779, 2.497, -4.454], [1.26, 5.05, -4.435], [1.251, 2.506, -4.424], [0.0, 5.036, -3.561], [-2.518, 2.518, -3.561], [-2.518, 5.036, -3.561], [0.0, 0.0, -3.561], [0.0, 2.518, -3.561], [0.0, 6.294, -2.67], [-2.518, 3.777, -2.67], [-2.518, 6.294, -2.67], [0.0, 1.259, -2.67], [0.0, 3.777, -2.67], [1.259, 3.777, -1.78], [-1.259, 1.259, -1.78], [-1.259, 3.777, -1.78], [-1.259, 6.294, -1.78], [-3.777, 3.777, -1.78], [1.259, 5.036, -0.89], [-1.259, 2.518, -0.89], [-1.259, 5.036, -0.89], [-3.777, 2.518, -0.89], [1.259, 2.518, -0.89], [-2.518, 5.036, 0.0], [0.0, 0.0, 0.0], [0.0, 2.518, 0.0], [0.0, 5.036, 0.0], [-2.518, 2.518, 0.0], [-2.518, 6.294, 0.89], [0.0, 1.259, 0.89], [0.0, 3.777, 0.89], [-2.518, 1.259, 0.89], [-2.518, 3.777, 0.89], [-1.259, 3.777, 1.78], [-1.259, 6.294, 1.78], [-3.777, 3.777, 1.78], [1.259, 3.777, 1.78], [-1.259, 1.259, 1.78], [-1.259, 5.036, 2.67], [-3.777, 2.518, 2.67], [1.259, 2.518, 2.67], [1.259, 5.036, 2.67], [-1.259, 2.518, 2.67], [0.0, 2.518, 3.561], [0.0, 5.036, 3.561], [-2.518, 2.518, 3.561], [-2.518, 5.036, 3.561], [0.0, 0.0, 3.561], [-2.517, 6.287, 4.442], [-0.003, 1.258, 4.441], [-0.006, 3.782, 4.456], [-2.518, 3.768, 4.457], [-2.511, 1.256, 4.457], [1.258, 3.787, 5.32], [-3.792, 3.762, 5.319], [-1.262, 6.266, 5.337], [-1.248, 1.279, 5.356], [-1.261, 3.783, 5.375], [1.248, 2.518, 6.169], [-3.796, 2.458, 6.194], [1.279, 5.074, 6.212], [-1.246, 2.539, 6.287], [-1.271, 5.018, 6.29], [-2.603, 5.018, 7.115], [-2.582, 2.508, 7.114], [-2.51, 7.539, 7.126], [0.061, 5.031, 7.163], [0.071, 2.529, 7.168], [-2.941, 3.747, 7.921], [0.426, 1.25, 7.974], [-2.482, 1.267, 7.954], [-2.895, 6.265, 7.961], [0.453, 3.793, 8.025], [-2.478, 3.696, 9.158], [-2.337, 1.312, 9.162], [0.082, 1.276, 9.278], [-2.406, 6.21, 9.26], [0.131, 3.894, 9.374], [1.6, 5.078, 10.452], [-1.693, 4.592, 10.641], [-1.106, 2.754, 12.622], [-3.569, 4.019, 12.591], [-2.316, 6.499, 12.596], [0.108, 5.285, 12.638], [0.784, 3.366, 14.604], [-3.024, 2.061, 14.659], [-0.467, 0.854, 14.615], [-1.78, 4.553, 14.584], [-1.11, 2.72, 16.618], [-2.386, 6.492, 16.622], [-3.637, 3.983, 16.621], [0.148, 5.227, 16.618], [0.755, 3.354, 18.616], [-3.012, 2.067, 18.599], [-0.508, 0.825, 18.677], [-1.739, 4.601, 18.64]]}}], "notes_on_the_results": {"notes": ["the search could add or remove atoms at the chemical potentials given, as if from a reservoir, and the interface energy includes what that gained; had the two crystals been their only source, with pure elements left over, the same cells would give −1.34 J/m², or less if those elements reacted in turn"]}, "run_times": ["structure search with the learned potential PET-MAD (126 atoms): 1,153 s on 16 vCPUs (AMD EPYC).", "r²SCAN relaxation in our DFT code (126 atoms): 109 s on 16 vCPUs (AMD EPYC).", "r²SCAN single point in our DFT code (126 atoms): 508 s on 16 vCPUs (Intel Xeon)."]}